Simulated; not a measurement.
{"film": "Mo", "face": "Mo(110)", "precursor": "MoH2Cp2", "co_reactants": ["O2", "NH3"], "abbreviations": {"CpH": "cyclopentadiene, C5H6", "Cp": "cyclopentadienyl, C5H5"}, "about": "A calculated cycle of thermal atomic layer deposition (ALD), in growth on one face of the film itself, so it says nothing of nucleation on another material. Its values are calculated, and use a measurement only where they say so. The precursor and the process may never have been tried, and volatility wasn't calculated. * marks an adsorbed species, (g) a gas and (s) a solid. Formulas show which atoms are joined, and no multiple bonds.", "caveat": "In rev-vdW-DF2's tests of this slab with Cl, CO and an adatom, a finer k-mesh than the energies' moved an energy of adsorption by up to 0.03 eV (1.5%), a wider cell (where the site was the same) by 0.02 eV (0.8%), and more held layers by 0.02 eV (0.9%), where the percentages are of those energies' mean size. ", "series": ["Thermal ALD on Mo(110) with O2 and then NH3, in which the metal's precursor changes", "Thermal ALD on Mo(110) from MoH2Cp2, in which the co-reactant changes", "Thermal ALD from MoH2Cp2 and O2 and then NH3, in which the film or its face changes"], "conditions": "MoH2Cp2 at 10 Pa for 2 s, then O2 at 100 Pa for 10 s, then NH3 at 100 Pa for 10 s, each followed by 5 s in vacuum.", "method": {"slab": "The slab was cut from the crystal at rev-vdW-DF2's lattice (a = 3.149 Å), and is 6.7 Å thick, with its lowest 50% of atoms held.", "dft": "Plane-wave PAW DFT in our DFT code. Each adsorbed fragment and each step was calculated alone on a slab about 11 to 14 Å wide. Learned potentials proposed poses and paths, and rev-vdW-DF2 gave the structures and the adsorbates' harmonic vibrations. r²SCAN+rVV10, optB88-vdW and RPBE are single points on those. optB88-vdW is close kin to rev-vdW-DF2, so their agreement shows little. RPBE has no dispersion, and can leave a molecule unbound on those structures, which acts as a false barrier to its landing, so its kinetics means little for bulky precursors.", "network": "The steps were listed by rule: the loss of each ligand, the scissions of small fragments, chosen transfers of H and of ligands, and the ways to volatile products. A step outside that list may be faster. A metal complex or silane that any of our cycles doses is taken only in the pose in which it lands, even where a step makes it on the face. Some have a form that is lower by 0.2 to about 2 eV, so such a step can be far too slow. A larger ligand breaks down only by the one or two routes that a rough search with the learned potential PET-MAD found easiest, and takes H in one order. That choice matters: for one Ru precursor, adding other cycles' carbon fragments cut the growth 7 to 600 times, and the precursor's own deposition thousands of times.", "rates": "Harmonic transition-state theory, on the adsorbates' own modes less a saddle's lowest, with those under 50 cm⁻¹ raised to that, and ideal gases with their full entropy. There's no tunnelling, and equivalent paths count once. Diffusion and a molecule's landing in its adsorbed state are assumed to have no barrier. An atom joins or leaves a solid, with no barrier, as a bare adatom. On a flat face a lone one usually lies well above the solid, so the last ligand may leave more easily at a real step or island. A metal atom can also do so with one of the face's O, as at a kink, and in a further run with one halogen. Either can give etching, which may or may not be real. Where DFT's layers of a compound film's own elements, or of Al or Zn, gather into islands, atoms also pass straight between those and the solids, which can speed etching as well as growth, though a step's values are a lone adatom's. Other atoms first have to leave theirs.", "simulation": "Our own mean-field rate equations, with 15 sites a nm² and nothing fitted to measurements, ran from the clean face for up to 100 cycles. Residues can go on building up for thousands, so even a growth that isn't marked as still changing may later fall, or stop. By-products never return, one with a metal, Si or B but no C or H leaves no faster than its vapour pressure in that functional allows (where it isn't also a reactant, and the calculated solids and 100 Pa of O2 can make it up; RPBE's is often many powers of ten above the others', and can give false etching), and the face keeps its structure. In a cycle, residues stay on top and block the face, and a solid that their chemical potentials favour is only noted. The precursor was also run by itself, on the steps that all its cycles on this face share, and once more with its metal's carbides, nitrides, oxides and phosphides free to grow and one atomic layer of the film within reach. Any carbon of its own can also become graphite, with no barrier, in a third such run, and in no other. In those three its own O, and its N except on a nitride, are crowded as its other fragments are. No other solid has a surface of its own, so the model can miss the growth of an oxide that ends a real window. The cycles ended sooner only where they repeated exactly, or were very slow to integrate. Any others are marked as still changing if their deposit varied by over 5% plus 0.005 atoms a nm² in the last 30, unless they swing. A swing's mean can depend on the time steps. Bare foreign adatoms that are under 1e-20 a site name no solid, unless the face also holds islands of them, or bare carbon chains.", "crowding": "A fragment's binding weakens as in DFT's layers of it, or of one with the same two or more atoms other than H, and steeply beyond the densest, which a small cell can make too sharp for a large ligand. Any other, and NH3, is raised by the layer's spreading pressure times its van der Waals footprint, and if it's volatile by at most its binding. Any attraction in DFT's layers is left out, unless single atoms gather into islands. A gas with a calculated vapour pressure counts as volatile above 1e-4 Pa, a sharp switch that can itself start or stop the growth. Only this cycle's own layers lend their curves, so another cycle on this face may crowd the same fragment differently. A molecule that may lie on top of the layer takes almost no room, so one that evaporates slowly can pile up past a layer. A metal complex's saddle is raised as its reactants are, and any other by the mean of its two sides. There are no hydrogen bonds between unlike species, so NH3 and H2O are hindered too much. In 5678 of our rev-vdW-DF2 calculations of a fragment or a saddle in a layer of another, made after this rule was chosen, the mean rise was 0.52 eV, and 0.80 eV by this rule, whose mean error was 0.50 eV (77% of the rises' mean size). 40% of those layers were of O, CO, Cl or F, and 75% on pure metals. A full layer can jam, since a step's products need their whole size in it, which can give a false lack of growth. Growth can be very sensitive to those sizes: making one residue 7% smaller cut one cycle's a hundredfold, and giving fragments that differ only in H their own sizes, in place of one, moved some onsets by over 200 K, in several functionals alike. The model also assumes that H crowds only H, that bare metal atoms crowd only each other, that a co-reactant's own O, N, halogen, Si, B, Al or Zn species crowd only each other (but for O beside a halide or oxide precursor), and that all the rest crowd each other. In DFT's layers those groups do crowd each other. The assumption stands in for a real layer's defects and for reactions on top of it, so the groups' amounts can add up to more than a real face holds. One further run has a single group. Where a layer was calculated in two cells, and its lone fragment binds more strongly in the wider one than in the narrower, that gain is left out, as is any smaller repulsion."}, "checks_against_measurements": ["This model missed our pass mark against published processes (70% of each outcome right, and temperatures within 50 K, better than guessing their median and 75% in order). So did an earlier version, whose cases guided its changes. It ran at its own doses, on flat faces, and is fitted to no case, but wasn't built blind to any. Growth counted, self-limited or not, at any temperature that the paper tried, unless one foreign solid stayed favoured. The figures are rev-vdW-DF2's. Its new cases are too few for a pass. Of 6 processes that grew the metal, it grew it in 3, but all of those are just old cases with one more dose. In 6 that grew an oxide or a nitride, it grew no metal, but nothing else either. For 7 precursors, its temperatures of decomposition were a mean 219 K from the published ones (42% of the absolute temperature; +162 K with its sign), or 120 K (23%; +40 K) if their carbon can become graphite, against 85 K for guessing their median. Many of the published ones are only upper bounds, and one is disputed. On the old cases, which are no test of the changes, it grew the metal in 19 of the 24 that did (RPBE in 4, and rev-vdW-DF2 in 2 if every adsorbate crowds every other), and wrongly in 3 of the 11 that didn't. It was off by 78 K (16%; +58 K) in 18 lowest reported temperatures of growth, against 47 K for guessing, and by 267 K (50%; +255 K) in 8 of decomposition, or 126 K (24%; +37 K) with graphite, against 86 K. Temperatures outside 50 to 650 °C count as those ends, and without graphite 9 of the 15 precursors didn't decompose below 650 °C. Most of the processes that grew the metal burn the ligands of Ru, Rh or Ir, and none confirms the model's growth from a chloride, or of a silicide or an aluminide.", "Against the tabulated enthalpies of 26 whole reactions of 12 precursors (halides, carbonyls and RuO₄), for each molecule of precursor, the mean absolute error was 1.57 eV (47% of the mean size) in rev-vdW-DF2, 1.59 (47%) in r²SCAN+rVV10, 1.94 (57%) in optB88-vdW and 1.76 (52%) in RPBE. Every one was too far uphill in every method, so the methods' spread doesn't show this error. VASP repeated three of them in all but RPBE, and was a further 0.05 to 0.36 eV uphill (2% to 13% of the error). In rev-vdW-DF2, 93 differences between them of over 0.3 eV (5.1 on average) were 15% off, and 95% had the right sign. So rev-vdW-DF2 missed our pass mark (0.5 eV and 15%). For 3 that burn two precursors' ligands, the mean absolute error was 5.53 eV (8.9% of the mean size) in rev-vdW-DF2, 4.46 (7.1%) in r²SCAN+rVV10, 5.67 (9.1%) in optB88-vdW and 4.88 (7.8%) in RPBE. So rev-vdW-DF2 missed our pass mark (the same).", "Against 15 barriers of small molecules on Ru, Rh, Ir and NiAl, derived from measurements (three are those of functionals that match molecular beams, one of them RPBE), the mean absolute error was 0.41 eV (46% of the mean size) in rev-vdW-DF2, 0.50 (55%) in r²SCAN+rVV10, 0.35 (39%) in optB88-vdW and 0.16 (18%) in RPBE. On average rev-vdW-DF2 put the 7 from the gas 0.56 eV (77%) too low, the 5 splittings on the surface 0.29 eV (31%) too low and the 3 recombinations 0.28 eV (22%) too high. In rev-vdW-DF2, 29 differences between them of over 0.2 eV (0.87 on average) were 58% off, and 86% had the right sign. So rev-vdW-DF2 missed our pass mark (0.2 eV and 25%, with differences under 50% off and 85% right in sign). RPBE met it. Trends between faces are barely tested. No measured case had a halogen, a precursor or a large ligand, or was on Mo or a silicide.", "Against 9 binding energies of H, O and small molecules on Ru, Rh and Ir, derived from measurements, the mean absolute error was 0.33 eV (29% of the mean size) in rev-vdW-DF2, 0.49 (43%) in r²SCAN+rVV10, 0.33 (29%) in optB88-vdW and 0.29 (25%) in RPBE. In rev-vdW-DF2, all of them were too strong. RPBE's error is mostly that of NH₃ and two alkanes, which it binds too weakly or not at all. In rev-vdW-DF2, 7 differences between them of over 0.2 eV (0.61 on average) were 25% off, and 100% had the right sign. So rev-vdW-DF2 missed our pass mark (0.2 eV and 25%, with differences under 50% off and 85% right in sign). Trends between faces are barely tested. No measured case had a halogen, a precursor or a large ligand, or was on Mo or a compound."], "this_network": {"fragments": 98, "steps": {"with a saddle": 170, "with no saddle on their lowest proposed path": 2, "with an estimated top": 7}, "layers": 18}, "how_steps_are_given": "Each functional's list is the reaction energy and the barrier (electronic, in eV), and log10 of the rate constant per second at 200, 300 and 400 °C. All are for the bare face, and count from reactants that lie apart, so crowding changes them. A rate is the constant times each reactant's coverage, and a landing's is for one site at its dose's pressure. The bonds and the prefactor are rev-vdW-DF2's, and the prefactor goes with the electronic barrier at 300 °C. The lists of fastest steps rank only scissions, chosen transfers and desorption, and not additions or most other reverse steps, which may be faster.", "cycle": {"simulation": "rev-vdW-DF2's at 400 °C", "outcome": "self-limited growth", "its last cycle's balance for each Mo atom, to two figures, without traces but with side reactions, which an endless supply of gas can make huge": "MoH2Cp2(g) + 9.6 O2(g) → Mo(s) + 9.3 CO2(g) + 0.63 CO(g) + 6 H2(g)", "route": "One closed route along that cycle's net flows, for one unit of Mo. Others run beside it, so its net reaction needn't be the balance. On balance this route takes up no NH3.", "net": {"reaction": "MoH2Cp2(g) + 10 O2(g) → Mo(s) + 10 CO2(g) + 6 H2(g)", "electronic energy, and free energy at 200, 300 and 400 °C with each gas at 1 bar, in eV": {"rev-vdW-DF2": [-40.46, -43.71, -44.26, -44.83], "r²SCAN+rVV10": [-39.61, -42.85, -43.41, -43.98], "optB88-vdW": [-40.76, -44.01, -44.56, -45.13], "RPBE": [-40.15, -43.39, -43.94, -44.52]}, "agreement": "The functionals agree on the sign at 300 °C, where they differ by up to 1.15 eV, or 3% of its mean size.", "by_other_methods": {"about": "Enthalpy at 298 K, partly from measurement. The gases and the solid's free atoms are in each method, in Gaussians, with rev-vdW-DF2's vibrations. The atoms condense by their elements' measured enthalpies of sublimation (CRC Handbook, 2000), and a compound forms from its elements in rev-vdW-DF2. It has no spin–orbit coupling, whose lowering of a heavy atom would put deposition further downhill. No rate or simulation uses it. Against the tabulated enthalpies of 12 reductions of gaseous halides and oxides by H₂, the mean absolute error was 0.46 eV (20% of the mean size) in ωB97M-V, 0.55 (23%) in ωB97M(2) and 0.35 (15%) in CCSD(T). So ωB97M-V missed our pass mark (0.5 eV and 15%). On the 26 reactions by which the slabs' methods were checked, the mean absolute error was 0.72 eV (21% of the mean size) in ωB97M-V, 0.85 (25%) in ωB97M(2) and 0.32 (9.4%) in CCSD(T). On the 3 that burn ligands, the mean absolute error was 1.68 eV (2.7% of the mean size) in ωB97M-V, 1.68 (2.7%) in ωB97M(2) and 0.32 (2.1%) in CCSD(T) (on the 1 that gave a value). No scored case had Rh or Ir.", "enthalpy_at_25_°C_eV": {"CCSD(T)": -43.29, "ωB97M-V": -42.78, "ωB97M(2)": -42.6}}}, "doses": [{"dose": "MoH2Cp2", "sum": "MoH2Cp2(g) → Mo(s) + 6 H2(g) + 5 C2*", "steps": [{"step": "MoH2Cp2(g) → MoH2Cp2*", "rev-vdW-DF2": [-4.62, 0.0, 3.7, 3.7, 3.7], "r²SCAN+rVV10": [-5.03, 0.0, 3.7, 3.7, 3.7], "optB88-vdW": [-4.42, 0.0, 3.7, 3.7, 3.7], "RPBE": [-2.34, 0.0, 3.7, 3.7, 3.7]}, {"step": "MoH2Cp2* → MoHCp2* + H*, with no saddle by assumption", "note": "Many starts of MoH2Cp2* fell apart as they relaxed on the learned potential PET-MAD, so the simulation lets it split and rejoin with no saddle, beside any path that has one. DFT didn't test that.", "reaction_energy_eV": {"rev-vdW-DF2": -0.2, "r²SCAN+rVV10": -0.22, "optB88-vdW": -0.19, "RPBE": -0.21}}, {"step": "MoHCp2* → MoCp2* + H*", "rev-vdW-DF2": [-0.12, 0.1, 12.2, 12.3, 12.4], "r²SCAN+rVV10": [-0.17, 0.11, 12.1, 12.2, 12.3], "optB88-vdW": [-0.11, 0.11, 12.1, 12.2, 12.4], "RPBE": [-0.11, 0.12, 11.9, 12.1, 12.2], "bonds_at_the_saddle": "Mo–H 2.58 Å", "log10_prefactor": 13.2}, {"step": "MoCp2* → Mo(Cp)* + (Cp)*", "rev-vdW-DF2": [-0.1, 0.43, 8.1, 9.0, 9.7], "r²SCAN+rVV10": [-0.09, 0.48, 7.5, 8.6, 9.3], "optB88-vdW": [-0.06, 0.29, 9.6, 10.3, 10.8], "RPBE": [0.15, 0.16, 11.0, 11.4, 11.8], "bonds_at_the_saddle": "Mo–C 3.42 Å", "log10_prefactor": 12.8}, {"step": "Mo(Cp)* → Mo* + (Cp)*", "rev-vdW-DF2": [-0.03, 0.15, 11.0, 11.3, 11.5], "r²SCAN+rVV10": [-0.05, 0.18, 10.7, 11.1, 11.3], "optB88-vdW": [-0.07, 0.11, 11.4, 11.7, 11.9], "RPBE": [-0.12, 0.11, 11.4, 11.6, 11.8], "bonds_at_the_saddle": "Mo–C 3.27 Å", "log10_prefactor": 12.6}, {"step": "(Cp)* → CHCHCHCHCH*", "times": "2", "rev-vdW-DF2": [-0.53, 0.63, 6.7, 7.8, 8.6], "r²SCAN+rVV10": [-0.61, 0.65, 6.6, 7.7, 8.5], "optB88-vdW": [-0.52, 0.66, 6.4, 7.6, 8.4], "RPBE": [-0.46, 0.69, 6.2, 7.4, 8.2], "bonds_at_the_saddle": "C–C 2.00 Å", "log10_prefactor": 13.4}, {"step": "CHCHCHCHCH* → CHCHCCHCH* + H*", "times": "2", "rev-vdW-DF2": [-0.44, 0.43, 10.5, 11.0, 11.4], "r²SCAN+rVV10": [-0.53, 0.4, 10.7, 11.2, 11.6], "optB88-vdW": [-0.42, 0.48, 9.9, 10.5, 11.0], "RPBE": [-0.38, 0.49, 9.8, 10.5, 10.9], "bonds_at_the_saddle": "C–H 1.54 Å", "log10_prefactor": 14.8}, {"step": "CHCHCCHCH* → CHCHCCH* + CH*", "times": "2", "rev-vdW-DF2": [-0.7, 0.56, 7.8, 8.7, 9.4], "r²SCAN+rVV10": [-0.83, 0.51, 8.3, 9.2, 9.8], "optB88-vdW": [-0.64, 0.67, 6.5, 7.7, 8.6], "RPBE": [-0.72, 0.61, 7.2, 8.2, 9.0], "bonds_at_the_saddle": "C–C 1.90 Å", "log10_prefactor": 13.6}, {"step": "CHCHCCH* → C2H2* + CHC*", "times": "2", "rev-vdW-DF2": [-0.95, 0.41, 8.9, 9.6, 10.1], "r²SCAN+rVV10": [-1.09, 0.4, 9.0, 9.7, 10.2], "optB88-vdW": [-0.95, 0.46, 8.4, 9.2, 9.8], "RPBE": [-0.97, 0.46, 8.4, 9.2, 9.8], "bonds_at_the_saddle": "C–C 1.85 Å", "log10_prefactor": 13.2}, {"step": "C2H2* → CHC* + H*", "times": "2", "rev-vdW-DF2": [-0.03, 1.07, 3.5, 5.3, 6.5], "r²SCAN+rVV10": [-0.08, 1.12, 3.0, 4.8, 6.1], "optB88-vdW": [-0.01, 1.1, 3.2, 5.0, 6.3], "RPBE": [0.01, 1.12, 3.0, 4.9, 6.2], "bonds_at_the_saddle": "C–H 1.69 Å", "log10_prefactor": 14.7}, {"step": "CHC* → C2* + H*", "times": "4", "rev-vdW-DF2": [-0.15, 1.0, 3.8, 5.5, 6.6], "r²SCAN+rVV10": [-0.21, 1.02, 3.6, 5.3, 6.5], "optB88-vdW": [-0.14, 1.05, 3.3, 5.1, 6.3], "RPBE": [-0.1, 1.05, 3.3, 5.0, 6.3], "bonds_at_the_saddle": "C–H 1.39 Å", "log10_prefactor": 14.3}, {"step": "CH* → C* + H*", "times": "2", "rev-vdW-DF2": [-0.01, 1.11, 2.3, 4.2, 5.5], "r²SCAN+rVV10": [-0.03, 1.18, 1.5, 3.5, 4.9], "optB88-vdW": [0.04, 1.17, 1.6, 3.6, 5.0], "RPBE": [0.16, 1.24, 0.9, 3.0, 4.5], "bonds_at_the_saddle": "C–H 1.53 Å", "log10_prefactor": 13.9}, {"step": "2 C* → C2*", "rev-vdW-DF2": [-0.13, 1.65, -4.3, -1.3, 0.9], "r²SCAN+rVV10": [-0.1, 1.72, -5.0, -1.9, 0.4], "optB88-vdW": [-0.21, 1.57, -3.5, -0.6, 1.4], "RPBE": [-0.35, 1.39, -1.5, 1.1, 2.8], "bonds_at_the_saddle": "C–C 2.06 Å", "log10_prefactor": 13.2}, {"step": "2 H* → H2*, with no saddle by assumption", "times": "6", "note": "Many starts of H2* fell apart as they relaxed on the learned potential PET-MAD, so the simulation lets it split and rejoin with no saddle, beside any path that has one. DFT didn't test that.", "reaction_energy_eV": {"rev-vdW-DF2": 1.01, "r²SCAN+rVV10": 1.13, "optB88-vdW": 0.99, "RPBE": 0.95}}, {"step": "H2* → H2(g)", "times": "6", "rev-vdW-DF2": [0.4, 0.4, 10.5, 11.1, 11.6], "r²SCAN+rVV10": [0.49, 0.49, 9.5, 10.3, 10.9], "optB88-vdW": [0.35, 0.35, 11.0, 11.6, 11.9], "RPBE": [0.21, 0.21, 12.6, 12.8, 13.0], "log10_prefactor": 14.7}, {"step": "Mo* → Mo(s)", "reaction_energy_eV": {"rev-vdW-DF2": -1.12, "r²SCAN+rVV10": -1.18, "optB88-vdW": -1.03, "RPBE": -0.99}}]}, {"dose": "O2", "sum": "10 O2(g) + 5 C2* → 10 CO2(g)", "steps": [{"step": "O2(g) → O2*", "times": "10", "rev-vdW-DF2": [-1.65, 0.0, 5.2, 5.1, 5.1], "r²SCAN+rVV10": [-1.42, 0.0, 5.2, 5.1, 5.1], "optB88-vdW": [-1.7, 0.0, 5.2, 5.1, 5.1], "RPBE": [-1.24, 0.0, 5.2, 5.1, 5.1]}, {"step": "O2* → 2 O*, with no saddle by assumption", "times": "10", "note": "Many starts of O2* fell apart as they relaxed on the learned potential PET-MAD, so the simulation lets it split and rejoin with no saddle, beside any path that has one. DFT didn't test that.", "reaction_energy_eV": {"rev-vdW-DF2": -6.85, "r²SCAN+rVV10": -7.38, "optB88-vdW": -6.89, "RPBE": -6.29}}, {"step": "C2* + O* → CCO*", "times": "5", "rev-vdW-DF2": [2.17, 2.7, -15.2, -10.2, -6.7], "r²SCAN+rVV10": [2.36, 2.87, -17.0, -11.7, -8.0], "optB88-vdW": [2.22, 2.74, -15.7, -10.6, -7.0], "RPBE": [1.98, 2.7, -15.2, -10.2, -6.7], "bonds_at_the_saddle": "C–O 1.58 Å", "log10_prefactor": 13.5}, {"step": "CCO* → CO* + C*", "times": "5", "rev-vdW-DF2": [-0.3, 0.84, 4.9, 6.4, 7.5], "r²SCAN+rVV10": [-0.37, 0.89, 4.4, 6.1, 7.2], "optB88-vdW": [-0.3, 0.79, 5.4, 6.9, 7.9], "RPBE": [-0.23, 0.64, 7.0, 8.2, 9.1], "bonds_at_the_saddle": "C–C 1.78 Å", "log10_prefactor": 13.9}, {"step": "C* + O* → CO*", "times": "5", "rev-vdW-DF2": [1.73, 2.56, -13.8, -9.0, -5.7], "r²SCAN+rVV10": [1.88, 2.79, -16.1, -11.0, -7.4], "optB88-vdW": [1.71, 2.54, -13.5, -8.8, -5.5], "RPBE": [1.4, 2.42, -12.3, -7.8, -4.7], "bonds_at_the_saddle": "C–O 1.88 Å", "log10_prefactor": 13.5}, {"step": "CO* + O* → CO2*", "times": "10", "rev-vdW-DF2": [1.47, 1.74, -5.9, -2.7, -0.4], "r²SCAN+rVV10": [1.56, 1.86, -7.2, -3.8, -1.3], "optB88-vdW": [1.51, 1.76, -6.1, -2.8, -0.5], "RPBE": [1.58, 1.77, -6.2, -2.9, -0.6], "bonds_at_the_saddle": "C–O 1.66 Å", "log10_prefactor": 12.6}, {"step": "CO2* → CO2(g)", "times": "10", "rev-vdW-DF2": [1.55, 1.55, 0.1, 3.0, 5.0], "r²SCAN+rVV10": [1.77, 1.77, -2.2, 1.0, 3.3], "optB88-vdW": [1.54, 1.54, 0.2, 3.1, 5.1], "RPBE": [0.58, 0.58, 10.5, 11.6, 12.3], "log10_prefactor": 16.7}]}]}, "competing_reactions": {"fastest_steps_of_each_reactant_and_ligand": {"MoH2Cp2*": [{"step": "MoH2Cp2* → MoHCp2* + H*, with no saddle by assumption", "values": "as above"}, {"step": "MoH2Cp2* → MoHCp2* + H*", "rev-vdW-DF2": [-0.2, 0.12, 12.1, 12.3, 12.5], "r²SCAN+rVV10": [-0.22, 0.15, 11.9, 12.1, 12.3], "optB88-vdW": [-0.19, 0.13, 12.0, 12.2, 12.4], "RPBE": [-0.21, 0.16, 11.8, 12.0, 12.2], "bonds_at_the_saddle": "Mo–H 2.42 Å", "log10_prefactor": 13.4}, {"step": "MoH2Cp2* → MoH2(Cp)* + (Cp)*", "rev-vdW-DF2": [-0.31, 0.31, 9.9, 10.6, 11.0], "r²SCAN+rVV10": [-0.38, 0.3, 10.0, 10.6, 11.0], "optB88-vdW": [-0.39, 0.27, 10.4, 10.9, 11.3], "RPBE": [-0.68, 0.18, 11.3, 11.7, 12.0], "bonds_at_the_saddle": "Mo–C 3.00 Å", "log10_prefactor": 13.3}, {"step": "MoH2Cp2* → MoH2Cp2(g)", "rev-vdW-DF2": [4.62, 4.62, -32.6, -23.8, -17.7], "r²SCAN+rVV10": [5.03, 5.03, -36.9, -27.4, -20.7], "optB88-vdW": [4.42, 4.42, -30.4, -22.0, -16.2], "RPBE": [2.34, 2.34, -8.3, -3.8, -0.7], "log10_prefactor": 16.8}], "O2*": [{"step": "O2* → 2 O*", "rev-vdW-DF2": [-6.85, 0.08, 11.6, 11.7, 11.8], "r²SCAN+rVV10": [-7.38, 0.05, 11.9, 12.0, 12.1], "optB88-vdW": [-6.89, 0.08, 11.6, 11.8, 11.9], "RPBE": [-6.29, 0.14, 11.0, 11.2, 11.4], "bonds_at_the_saddle": "O–O 1.30 Å", "log10_prefactor": 12.4}, {"step": "O2* → O2(g)", "rev-vdW-DF2": [1.65, 1.65, -1.2, 1.7, 3.7], "r²SCAN+rVV10": [1.42, 1.42, 1.2, 3.7, 5.4], "optB88-vdW": [1.7, 1.7, -1.8, 1.2, 3.3], "RPBE": [1.24, 1.24, 3.1, 5.3, 6.8], "log10_prefactor": 16.2}], "NH3*": [{"step": "NH3* + N* → NH2* + NH*", "rev-vdW-DF2": [-0.63, 0.58, 7.3, 8.1, 8.7], "r²SCAN+rVV10": [-0.65, 0.62, 7.0, 7.8, 8.4], "optB88-vdW": [-0.62, 0.6, 7.1, 7.9, 8.5], "RPBE": [-0.45, 0.7, 6.1, 7.1, 7.8], "bonds_at_the_saddle": "N–H 1.22 Å, N–H 1.45 Å", "log10_prefactor": 13.2}, {"step": "NH3* → NH2* + H*", "rev-vdW-DF2": [-0.83, 0.76, 5.8, 6.9, 7.7], "r²SCAN+rVV10": [-0.9, 0.78, 5.7, 6.8, 7.6], "optB88-vdW": [-0.82, 0.82, 5.2, 6.4, 7.3], "RPBE": [-0.65, 0.92, 4.1, 5.5, 6.5], "bonds_at_the_saddle": "N–H 1.33 Å", "log10_prefactor": 13.6}, {"step": "NH3* → NH3(g)", "rev-vdW-DF2": [1.12, 1.12, 4.3, 6.2, 7.5], "r²SCAN+rVV10": [1.21, 1.21, 3.3, 5.4, 6.8], "optB88-vdW": [1.12, 1.12, 4.3, 6.2, 7.4], "RPBE": [0.67, 0.67, 9.1, 10.2, 10.8], "log10_prefactor": 16.0}], "(Cp)*": [{"step": "(Cp)* → CHCHCHCHCH*", "values": "as above"}, {"step": "(Cp)* → cyclo[CCHCHCHCH]* + H*", "rev-vdW-DF2": [-0.31, 0.75, 6.2, 7.3, 8.2], "r²SCAN+rVV10": [-0.41, 0.75, 6.2, 7.4, 8.2], "optB88-vdW": [-0.29, 0.8, 5.7, 6.9, 7.8], "RPBE": [-0.27, 0.78, 5.9, 7.1, 8.0], "bonds_at_the_saddle": "C–H 1.51 Å", "log10_prefactor": 14.0}, {"step": "(Cp)* + O* → cyclo[CCHCHCHCH]* + OH*", "rev-vdW-DF2": [0.81, 1.51, -2.2, 0.4, 2.3], "r²SCAN+rVV10": [0.76, 1.51, -2.2, 0.4, 2.3], "optB88-vdW": [0.82, 1.55, -2.6, 0.1, 2.0], "RPBE": [0.83, 1.5, -2.1, 0.5, 2.4], "bonds_at_the_saddle": "C–H 1.58 Å, H–O 1.16 Å", "log10_prefactor": 13.7}]}, "the_precursor_alone": {"about": "One dose and purge of the precursor on the clean face at 400 °C, in rev-vdW-DF2's simulation.", "gases_given_off_less_taken_up_per_nm2": {"H2(g)": 8.6, "MoH2Cp2(g)": -1.5, "C2H2(g)": 0.011, "CpH(g)": 0.0056}, "left_on_each_nm2": {"C2*": 6.4, "C*": 0.84, "CCHCHCC*": 0.23}, "one_of_its_routes": "MoH2Cp2(g) → Mo(s) + 6 H2(g) + 5 C2*", "steps": [{"step": "MoH2Cp2(g) → MoH2Cp2*", "values": "as above"}, {"step": "MoH2Cp2* → MoHCp2* + H*, with no saddle by assumption", "values": "as above"}, {"step": "MoHCp2* → MoCp2* + H*", "values": "as above"}, {"step": "MoCp2* → Mo(Cp)* + (Cp)*", "values": "as above"}, {"step": "Mo(Cp)* → Mo* + (Cp)*", "values": "as above"}, {"step": "(Cp)* → CHCHCHCHCH*", "times": "2", "values": "as above"}, {"step": "CHCHCHCHCH* → CHCHCCHCH* + H*", "times": "2", "values": "as above"}, {"step": "CHCHCCHCH* → CHCHCCH* + CH*", "times": "2", "values": "as above"}, {"step": "CHCHCCH* → C2H2* + CHC*", "times": "2", "values": "as above"}, {"step": "C2H2* → CHC* + H*", "times": "2", "values": "as above"}, {"step": "CHC* → C2* + H*", "times": "4", "values": "as above"}, {"step": "CH* → C* + H*", "times": "2", "values": "as above"}, {"step": "2 C* → C2*", "values": "as above"}, {"step": "2 H* → H2*, with no saddle by assumption", "times": "6", "values": "as above"}, {"step": "H2* → H2(g)", "times": "6", "values": "as above"}, {"step": "Mo* → Mo(s)", "values": "as above"}]}, "by_thermodynamics": {"about": "Each reactant's most favourable overall reaction by itself or with the film, whatever its rate, among the calculated solids and this network's gases, by rev-vdW-DF2's free energy at 300 °C.", "MoH2Cp2": {"reaction": "19 Mo(s) + MoH2Cp2(g) → 10 Mo2C(s) + 6 H2(g)", "electronic energy, and free energy at 200, 300 and 400 °C with each gas at 1 bar, in eV": {"rev-vdW-DF2": [-7.08, -11.15, -11.71, -12.3], "r²SCAN+rVV10": [-6.01, -10.07, -10.64, -11.23], "optB88-vdW": [-6.64, -10.7, -11.27, -11.86], "RPBE": [-4.25, -8.32, -8.88, -9.47]}, "agreement": "The functionals agree on the sign at 300 °C, where they differ by up to 2.83 eV, or 27% of its mean size."}, "O2": {"reaction": "Mo(s) + O2(g) → MoO2(s)", "electronic energy, and free energy at 200, 300 and 400 °C with each gas at 1 bar, in eV": {"rev-vdW-DF2": [-6.27, -5.32, -5.13, -4.94], "r²SCAN+rVV10": [-6.48, -5.53, -5.34, -5.15], "optB88-vdW": [-6.56, -5.61, -5.42, -5.23], "RPBE": [-5.19, -4.23, -4.04, -3.86]}, "agreement": "The functionals agree on the sign at 300 °C, where they differ by up to 1.38 eV, or 28% of its mean size."}, "NH3": {"reaction": "2 Mo(s) + NH3(g) → Mo2N(s) + 3/2 H2(g)", "electronic energy, and free energy at 200, 300 and 400 °C with each gas at 1 bar, in eV": {"rev-vdW-DF2": [-0.29, -0.78, -0.82, -0.86], "r²SCAN+rVV10": [-0.12, -0.61, -0.64, -0.69], "optB88-vdW": [-0.35, -0.84, -0.88, -0.92], "RPBE": [0.37, -0.12, -0.16, -0.2]}, "agreement": "The functionals agree on the sign at 300 °C, where they differ by up to 0.72 eV, or 115% of its mean size."}}, "decomposition_in_the_gas": {"method": "Single points in Gaussian bases in our DFT code, on PBE0-D3(BJ) structures, for the single steps that a search with the learned potential OrbMol-v2 found likeliest. Saddles have transition-state theory's rates, and bonds that break without one a ceiling, from rejoining at every collision. The rates are for 10 Pa of the vapour in 100 Pa of N2, and are forward ones alone, so less is lost where the products rejoin. Surfaces, chains and routes of several steps aren't counted, and can be far faster. Against 5 measured rates of silanes' and aluminium alkyls' eliminations at high pressure, the rates were off by a mean factor of 18.1 in ωB97M-V, 19.8 in PBE0-D3(BJ) and 86.0 in r²SCAN-D4. As free-energy barriers, in ωB97M-V, 8 differences between them of over 0.2 eV (0.68 on average) were 29% off, and 100% had the right sign. So ωB97M-V missed our pass mark (tenfold, with differences under 50% off and 85% right in sign). No transition metal's rate was checked, nor the slowing at low pressure. These rates aren't in the simulation.", "MoH2Cp2": {"fastest_at_400_°C": "MoH2Cp2 → MoCp2 + H2", "doubts": ["Some of these results are doubtful; see the notes after them."], "log10 of a ceiling on the calculated channels' forward rate per second at 200, 300 and 400 °C": {"ωB97M-V": [-1.3, 1.6, 3.7], "PBE0-D3(BJ)": [-1.9, 1.2, 3.3], "r²SCAN-D4": [-2.4, 0.8, 3.0], "ωB97M(2)": [-4.0, -0.6, 1.8]}, "notes_on_the_results": {"doubts": ["The fastest channel, MoH2Cp2 → MoCp2 + H2, needs a change of spin, so its real rate may be lower by many powers of ten.", "CCSD(T)'s barrier of MoH2Cp2 → MoCp2 + H2 isn't given, as its restricted orbitals can't hold opposed spins."]}}, "O2": {"fastest_at_400_°C": "O2 → 2 O", "log10 of a ceiling on the calculated channels' forward rate per second at 200, 300 and 400 °C": {"ωB97M-V": [-48.3, -38.7, -32.0], "PBE0-D3(BJ)": [-49.1, -39.4, -32.5], "r²SCAN-D4": [-51.4, -41.2, -34.1], "ωB97M(2)": [-47.9, -38.4, -31.7], "CCSD(T)": [-45.8, -36.6, -30.2]}}, "NH3": {"fastest_at_400_°C": "NH3 → NH2 + H", "log10 of a ceiling on the calculated channels' forward rate per second at 200, 300 and 400 °C": {"ωB97M-V": [-38.2, -29.6, -23.6], "PBE0-D3(BJ)": [-36.8, -28.6, -22.7], "r²SCAN-D4": [-36.3, -28.1, -22.3], "ωB97M(2)": [-38.4, -29.8, -23.8], "CCSD(T)": [-37.9, -29.4, -23.5]}}}}, "simulated_growth": {"about": "Simulated every 25 °C. Growth is the metal's atoms a nm² in the last cycle, and counts from 0.15. It's unlimited, as in chemical vapour deposition, if it's over 30 or if a dose of the precursor by itself still deposits over a quarter as much after 200 to 1,900 s of it, on the shared steps, which lack any traps or routes that this cycle's add. That deposit may then still be changing, by tenfold or more. What one reactant deposits otherwise is named at about that share, and etching is a net loss of the metal. Such rates assume an endless supply of gas. Self-limited growth needn't be saturated, since the cycle may clear the residues that stop a reactant by itself. A window is where growth is self-limited, the metal's share of the deposit is within 9 at.% of the film's, the precursor doesn't go on depositing with its residues, and no foreign solid is named. One is named only if it's favoured at the end of every dose (in unlimited growth, of the precursor's), among the elements and the incomplete set of compounds, nearly all binary, that were calculated. The face also has to hold over one atom a nm² of each of its foreign elements, even if only in whole ligands, so a solid may be favoured within a window too. Of several, the one that gains most for each of its atoms is named, though another may be more stable. Where the cycles swing, and no solid passes that test in all of them, one that passes it in over half of them is named. All four functionals put every checked deposition from a halide, a carbonyl or RuO4 too far uphill, by about half of its enthalpy's mean size, so a lack of growth, or etching, may be false even where they agree.", "doubt": "As the precursor lands, a ligand already lets go of much of its hold on the metal, so its binding includes that, and its first barriers aren't those of the whole molecule. Whether a search finds such a form is partly chance, and can make similar precursors' binding differ by over 2 eV. The precursor's carbon has no sink in the model's main runs, so any that stays shuts the face, and limits the growth by assumption. A lack of deposition by the precursor alone, or a window's upper end, is therefore no sign that it's stable. In the other limit, if its carbon can also become graphite with no barrier, which may be too easy, the precursor alone first goes on depositing at 75 °C in rev-vdW-DF2. Only bare C atoms and chains become graphite, so any other fragments can jam the face, and delay that by over 100 K. At 100 °C in r²SCAN+rVV10 the cycles don't settle, but swing, and their mean is given. Such swings need the model's uniform layer, and may not be real. Near or below the simulated amounts of O*, DFT's layers rebuild the face or react, so their saturation is unsure, and a real face may go on reacting. Whether rev-vdW-DF2 has a window rests on which adsorbates are assumed to crowd each other.", "rev-vdW-DF2": {"outcomes": {"50 to 175 °C": "no growth of Mo, with solid MoO2 favoured", "200 to 350 °C": "self-limited growth, with solid MoO2 favoured", "375 to 650 °C": "self-limited growth"}, "°C": [100, 150, 200, 250, 300, 350, 400], "Mo in a cycle": [0, 0, 1.7, 1.7, 1.6, 1.6, 1.6], "Mo from the precursor alone, with no sink for its carbon": [0, 0, 0, 0, 0, 0, 0], "Mo from the precursor alone, if its residues can form solids, and its carbon graphite, with no barrier": [0.98, 12, 17, 18, 100, 930, 130000], "C left in broken ligands by its first dose": [17, 16, 16, 16, 15, 15, 15], "at_175_°C_where_the_cycles_give_no_growth": {"left_on_each_nm2": {"O*": 16, "MoO(Cp)*": 2.5}, "most_limiting_step": "The face is still slowly filling with C, of which the doses remove less than they bring."}}, "r²SCAN+rVV10": {"outcomes": {"50 to 75 °C": "no growth of Mo, with solid MoO2 favoured", "100 °C": "self-limited growth, with solid MoO2 favoured", "125 to 200 °C": "no growth of Mo, with solid MoO2 favoured", "225 to 400 °C": "self-limited growth, with solid MoO2 favoured", "425 to 650 °C": "self-limited growth"}, "°C": [100, 150, 200, 250, 300, 350, 400], "Mo in a cycle": [0.5, 0, 0, 1.7, 1.7, 1.6, 1.6], "Mo from the precursor alone, with no sink for its carbon": [0, 0, 0, 0, 0, 0, 0], "Mo from the precursor alone, if its residues can form solids, and its carbon graphite, with no barrier": [0.37, 4.4, 26, 17, 61, 510, 130000], "earlier_cycles_that_did_grow_where_the_last_doesn't,_if_ten_or_more": {"200 °C": 12}, "where_the_layer_swings_from_cycle_to_cycle_so_that_the_last_ones'_mean_is_given": "100 °C", "C left in broken ligands by its first dose": [17, 17, 16, 16, 16, 15, 15], "at_75_°C_where_the_cycles_give_no_growth": {"left_on_each_nm2": {"O*": 16, "H*": 9.4, "CHCHO*": 2.1, "CHCHC*": 2.0}}}, "optB88-vdW": {"outcomes": {"50 to 175 °C": "no growth of Mo, with solid MoO2 favoured", "200 to 375 °C": "self-limited growth, with solid MoO2 favoured", "400 to 650 °C": "self-limited growth"}, "°C": [100, 150, 200, 250, 300, 350, 400], "Mo in a cycle": [0, 0, 1.6, 1.7, 1.6, 1.6, 1.6], "Mo from the precursor alone, with no sink for its carbon": [0, 0, 0, 0, 0, 0, 0], "Mo from the precursor alone, if its residues can form solids, and its carbon graphite, with no barrier": [0.056, 0, 16, 14, 26, 180, 1400], "C left in broken ligands by its first dose": [17, 16, 16, 16, 16, 15, 15], "at_175_°C_where_the_cycles_give_no_growth": {"left_on_each_nm2": {"O*": 16, "MoO(Cp)*": 2.4}}}, "RPBE": {"outcomes": {"50 to 175 °C": "no growth of Mo, with solid Mo4O11 favoured", "200 to 275 °C": "self-limited growth, with solid Mo4O11 favoured", "300 to 650 °C": "self-limited growth"}, "°C": [100, 150, 200, 250, 300, 350, 400], "Mo in a cycle": [0, 0, 1.3, 1.3, 1.3, 1.3, 1.2], "Mo from the precursor alone, with no sink for its carbon": [0, 0, 0, 0, 0, 0, 0], "Mo from the precursor alone, if its residues can form solids, and its carbon graphite, with no barrier": [0.16, 6.5, 11, 120, 1600, 17000, 130000], "still_changing_in_the_last_cycle": "150 to 175 °C", "earlier_cycles_that_did_grow_where_the_last_doesn't,_if_ten_or_more": {"75 °C": 18, "100 °C": 41, "125 °C": 59, "150 °C": 67, "175 °C": 91}, "C left in broken ligands by its first dose": [14, 14, 13, 13, 13, 12, 12], "at_175_°C_where_the_cycles_give_no_growth": {"left_on_each_nm2": {"O*": 14, "MoO(Cp)*": 2.3}, "most_limiting_step": "The face is still slowly filling with C, of which the doses remove less than they bring."}}, "rev-vdW-DF2, if every adsorbate crowds every other": {"50 to 275 °C": "no growth of Mo, with solid C favoured", "300 to 650 °C": "no growth of Mo, with solid MoO2 favoured"}}, "one_simulated_cycle": {"about": "Cycle 3 of rev-vdW-DF2's simulation at 400 °C, on each nm². Only the largest amounts are given.", "doses": [{"dose": "MoH2Cp2", "gases_given_off_less_taken_up": {"H2(g)": 9.1, "MoH2Cp2(g)": -1.6, "CO(g)": 0.52, "CO2(g)": 0.27, "CpH(g)": 0.021, "C2H2(g)": 0.014}, "left_after_its_purge": {"O*": 14, "C2*": 6.4, "C*": 0.84, "CCHCHCC*": 0.23}}, {"dose": "O2", "gases_given_off_less_taken_up": {"O2(g)": -15, "CO2(g)": 14, "CO(g)": 0.47, "H2(g)": 0.23}, "left_after_its_purge": {"O*": 15}}, {"dose": "NH3", "gases_given_off_less_taken_up": {"O2(g)": 0.04}, "left_after_its_purge": {"O*": 15}}]}, "simulated_window_up_to_400_°C": {"rev-vdW-DF2": "375 to 400 °C", "r²SCAN+rVV10": "none", "optB88-vdW": "400 °C", "RPBE": "300 to 400 °C", "agreement": "The functionals disagree on whether there is one.", "rev-vdW-DF2, if every adsorbate crowds every other": "none", "what the precursor's own deposition leaves of each window if its carbon can also become graphite with no barrier": {"rev-vdW-DF2": "none", "optB88-vdW": "none", "RPBE": "none"}, "caveat": "Within rev-vdW-DF2's window, a long dose of the precursor by itself favours solid C. It might go on decomposing on that solid, which the model can't show, so a real window may end far lower.", "solids_within_a_cycle": "At 400 °C rev-vdW-DF2 favours solid C after MoH2Cp2, by 1.32 eV an atom; and MoO2 after O2, by 1.51 eV an atom; and MoO2 after NH3, by 1.24 eV an atom. The model keeps such atoms on top, for another dose to remove, so a real film may be less pure, or that solid.", "self-limited growth, without the window's other conditions": {"rev-vdW-DF2": "200 to 400 °C", "r²SCAN+rVV10": "100 and 225 to 400 °C", "optB88-vdW": "200 to 400 °C", "RPBE": "200 to 400 °C"}}}